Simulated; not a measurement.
{"formula": "Y3Ag2In9", "space_group": "Immm", "property": "optical response and colour of a metal", "method": {"name": "r²SCAN", "program": "dft", "known_error": "In our tests on 21 metals, its reflectance near 633 nm missed the measured one by 4 percentage points in the median, but by 19 to 28 in copper, TiN and AuAl₂, and in an earlier test by 38 in VN."}, "notes": ["The spectrum is that of independent particles, without local fields or spin–orbit coupling. The free electrons' damping isn't calculated, but taken as 0.1 eV. The transitions between bands are smeared by 0.1 eV, and their lifetimes, which would smooth peaks and dips, are left out.", "A reflectance is a flat surface's at normal incidence, and the colour is that of its mirror reflection in daylight. They and ε are means over polarisations. The film is free-standing and has that mean ε, and the sunlight is AM1.5G. The sphere is far smaller than the wavelength, and a value for a range is a mean over photon energy. The dip is the lowest clear local minimum from 390 to 750 nm, and its place is only rough.", "The lowest plasmon is taken as the first energy at which ε₁ rises through zero with an ε₂ under 2, or under 5 if that zero is sharp. The strongest peak of energy loss can lie far higher. Over 8 eV ε₁ often grazes zero, so the plasmon can be many eV wide, and another zero could have counted. Its energy hasn't been tested against measurement."], "structure": {"cell": {"a": 4.526, "b": 11.341, "c": 13.158}, "sites": [["Y", "2a", 0, 0, 0], ["Y", "4i", 0, 0, 0.3131], ["Ag", "4h", 0, 0.1918, 0.5], ["In", "2d", 0.5, 0, 0.5], ["In", "8l", 0, 0.2859, 0.1382], ["In", "8l", 0, 0.3755, 0.3493]], "relaxed_in": "r²SCAN", "starting_structure": "a guess, made by putting other elements into a known structure and scaling its cell"}, "values": {"unscreened_plasma_energy_of_free_electrons_eV": 3.74, "least_unscreened_plasma_energy_over_polarisations_eV": 2.95, "polarisation_of_plasmon_and_onset": "along b", "lowest_plasmon_eV": 11.75, "interband_onset_eV": null, "reflectance_percent": {"450 nm": 63, "550 nm": 60, "633 nm": 62, "650 nm": 63}, "permittivity_at_633_nm": {"ε1": -5.7, "ε2": 27}, "dip_in_reflectance": {"wavelength_nm": 520, "reflectance_percent": 59}, "interband_ε2": {"0.5 eV": 71, "0.75 eV": 48, "1 eV": 44, "1.25 eV": 34, "1.5 eV": 34, "2 eV": 26, "3 eV": 17, "5 eV": 5.0}, "plasmonic_quality_−ε1/ε2_at_633_nm": 0.21, "colour_CIELAB": {"L*": 82, "a*": 2, "b*": -2, "C*": 3}, "sunlight_absorbed_by_an_opaque_piece_percent": 36, "daylight_through_a_10_nm_film_percent": 17, "width_of_hyperbolic_range_eV": 0.0, "absorption_of_a_small_sphere_in_water_um2_per_um3": {"400 to 700 nm": 11, "700 to 1350 nm": 3.9}, "mean_interband_ε2_from_800_to_2500_nm": 44}, "ground_state": {"method": "r²SCAN", "program": "dft", "energy_above_hull_meV_per_atom": 83, "magnetic_order": "none"}, "notes_on_the_results": {"notes": ["The free electrons' plasma energy is 3.74 eV (4.0 along a, 4.2 along b and 2.9 along c). The plasmon is given for light polarised along b, where the crystal conducts best. With the transitions between bands, the lowest plasmon lies at 11.75 eV, where that polarisation's ε₁ rises through zero and ε₂, with the free electrons' part, is 0.40.", "For light polarised along b, the ε₂ of the transitions between bands is already over 1 at 0.3 eV, the lowest energy that is looked at, so no onset is given. A clear window, in which it stays under 1 just above the plasmon, is looked for only where the plasmon lies under 5 eV.", "At 633 nm, depending on the polarisation, it reflects 60% along a, 61% along b and 66% along c, a contrast of 5 points by the unrounded values.", "The absorption of a small sphere of it in water has no strong, clear peak between 0.5 and 5 eV, but rises to 86 μm² per μm³ by 5 eV. The sphere's plasmon needs ε₁ near −3.5 and a small ε₂.", "From 0.40 eV to 1.77 eV, ε₁ is negative for one polarisation and positive for another. But to count as hyperbolic it has to be larger in size than ε₂ in both, and no such range is 0.05 eV wide. Within that stretch it comes nearest at 1.44 eV, where ε is 8.4 + 29i along a, −11 + 28i along b and 7.8 + 45i along c."]}, "run_times": {"this_property": ["r²SCAN single point with independent-particle optics (14 atoms, 192 k-points, 205 bands, k·p interpolation between the k-points): 4.0 min on 4 vCPUs (AMD EPYC)."]}}